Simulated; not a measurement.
{"formula": "Ba6RhAs2I3", "space_group": "C2/m", "property": "effective masses", "method": {"name": "r²SCAN+rVV10 without spin–orbit coupling or phonons, as the bare bands' conductivity masses, averaged over each edge's carriers at 300 K", "program": "The DFT code and BoltzTraP2 26.3.1"}, "notes": ["A carrier's mass is the harmonic mean over directions.", "The distance to the next band is the least at one k-point, among the states within 0.1 eV of the edge.", "Coordinates of k are in the reciprocal axes of the conventional cell.", "The remaining notes are on the crystal's structure and ground state.", "In our tests on compounds of Rh, Ir, Pd, Pt or Au with oxygen or a halogen, the gap in r²SCAN+rVV10 was typically 30 to 50% narrower than HSE06's, which may itself be too wide."], "caution": "Some of these results are doubtful; see the notes after them.", "structure": {"cell": {"a": 8.16, "b": 14.13, "c": 8.7, "beta": 108.23}, "sites": [["Ba", "4i", 0.2534, 0, 0.799], ["Ba", "8j", 0.227, 0.1602, 0.2002], ["Rh", "2a", 0, 0, 0], ["As", "4g", 0, 0.3336, 0], ["I", "2d", 0, 0.5, 0.5], ["I", "4h", 0, 0.1696, 0.5]], "relaxed_in": "r²SCAN+rVV10", "starting_structure": "a calculated one from the Alexandria database"}, "values": {"electron_mass_mₑ": 1.4, "electron_masses_by_direction_mₑ": {"at 11° from a": 1.1, "at 11° from the normal to the ab plane": 1.5, "along b": 1.7}, "electron_density_of_states_mass_mₑ": 2.3, "effective_density_of_conduction_states_at_300_K_per_cm3": 8.8e+19, "conduction_bottom_at": "zone-boundary point k = (0, 1, 0.5)", "distance_to_the_next_conduction_band_eV": 0.23, "hole_mass_mₑ": 9.2, "hole_masses_by_direction_mₑ": {"at 2° from a": 7.5, "along b": 8.7, "at 2° from the normal to the ab plane": 13}, "hole_density_of_states_mass_mₑ": 14, "effective_density_of_valence_states_at_300_K_per_cm3": 1.3e+21, "valence_top_at": "zone-boundary point k = (0.5, 0.5, 0)", "distance_to_the_next_valence_band_eV": 0.0}, "ground_state": {"method": "r²SCAN+rVV10", "program": "dft", "energy_above_hull_meV_per_atom": 0, "magnetic_order": "none"}, "notes_on_the_results": {"on_the_method": {"known_error": "We have no test on bands as narrow as its holes', whose masses depend strongly on the functional, and whose real carriers often hop as small polarons."}}, "run_times": {"this_property": ["r²SCAN+rVV10 single point with band energies, 5 runs (12 atoms, 3×3×3 k-mesh): from 7 s (bands at 39 k-points) to 38 s (bands at 266 k-points) on 16 vCPUs, summing to 98 s.", "BoltzTraP2, band interpolation and Boltzmann transport (12 atoms, 13 bands, 536 irreducible k-points): 7 s on 4 vCPUs (Intel Xeon).", "Together these used 27 vCPU-minutes."]}}